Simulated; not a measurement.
{"material": "amorphous Sb₁₇Ge₁₅Te₄₇S₂₁", "family": "selector and phase-change alloys", "design": {"base": "Te", "second": "Sb", "second_percent": 17, "third": "Ge", "third_percent": 15, "fourth": "S", "fourth_percent": 21}, "nominal_atomic_percent": {"Ge": 15.0, "S": 21.0, "Sb": 17.0, "Te": 47.0}, "method": "One cell of this glass, which learned potentials quenched from the melt and DFT then relaxed. One cell's values scatter about the glass's. The melts were cooled under a load, which was chosen to bring six trial glasses near their measured densities. So fast a quench leaves more disorder than a real glass has, and the composition may really crystallise or unmix. VASP then calculated the cells in r²SCAN+rVV10 at one k-point, without spin. A learned potential proposes how the ions follow a strain or a field, and directions in which it slides are pinned. That can leave one cell's modulus a fifth too high. The moduli are Voigt's averages, an upper bound. Neighbours are counted within 0.4 Å of the sum of their covalent radii but not across four-membered rings, and their means are over the atoms. The mean bond length averages each kind of bond's median. The formation energy is from the elements' crystals and molecules, with no correction. The electrons' responses are plain r²SCAN's. The spectrum is of independent electrons on a finer mesh, with the empty bands raised by HSE06's shift. Tauc's line is fitted where α is 100,000 to 400,000 per cm. The index is at 1550 nm, from that spectrum alone. The index leaves out the defects' absorption, below the Tauc gap or under 0.25 eV in r²SCAN. A nearly gapless cell's index can be a fifth from the others'.", "check_against_measurements": {"summary": "Against measurements on chalcogenide films and glasses, this method's mean error, and its root-mean-square error in a change, were: density 3% low and 4% (32 cases, and 1 with no value); Young's modulus 14% low and 20% (32 cases); index 7% high and 11% (18 cases); dielectric constant κ 4% high and 24% (8 cases, and 2 with no value); Tauc gap 22% low and 29% (27 cases). Over amorphous materials of all sorts, they were 1% high and 2% for 50 bond lengths, and 1% high and 13% for 53 coordination numbers. Between like materials the Tauc gap did no better than predicting no change. There were too few cases to judge dielectric constant κ. No formation energy or thermal conductivity was compared.", "properties": {"density": {"bar": "met", "least_change_taken_as_resolved": "10%"}, "Young's modulus": {"bar": "missed, with an error in a change of 20%, against a bar of 13% and 44% for predicting no change", "least_change_taken_as_resolved": "22%"}, "refractive index": {"bar": "missed, with an error in a change of 11%, against a bar of 3.5% and 22% for predicting no change", "least_change_taken_as_resolved": "13%"}, "mean bond length": {"bar": "missed, with an error in a change of 2.7% among films, against a bar of 2% and 22% for predicting no change", "least_change_taken_as_resolved": "4%"}, "mean coordination number": {"bar": "missed, with an error in a change of 13% (15% among films), against a bar of 10% and 69% for predicting no change", "least_change_taken_as_resolved": "17%"}}, "failed": {"Tauc gap, between like materials": "an error in a change of 29%, against a bar of 9% and 24% for predicting no change"}}, "atoms_in_the_cell": {"Ge": 15, "S": 21, "Sb": 16, "Te": 46}, "density_g_per_cm3": 4.924, "youngs_modulus_gpa": 18.258, "mean_coordination": 2.592, "mean_bond_length_angstrom": 2.635, "formation_energy_ev_per_atom": -0.064, "bulk_modulus_gpa": 14.586, "shear_modulus_gpa": 7.069, "failures": [], "structure_from_the_learned_potential": {"cubic_cell_side_angstrom": 14.689, "positions_angstrom": {"Ge": [[6.264, 2.678, 5.333], [12.018, 12.1, 1.354], [1.103, 3.972, 3.625], [1.661, 4.937, 13.723], [13.992, 3.903, 1.911], [6.872, 11.36, 5.566], [5.491, 5.549, 7.064], [11.309, 2.662, 7.738], [4.178, 2.779, 12.777], [13.85, 5.828, 6.566], [9.124, 8.15, 13.117], [7.881, 8.349, 6.999], [5.214, 11.934, 2.459], [14.438, 0.707, 6.959], [4.465, 5.145, 3.548]], "S": [[7.199, 9.182, 5.047], [9.13, 8.017, 0.648], [13.91, 7.11, 4.743], [4.413, 3.298, 0.268], [4.948, 11.776, 6.655], [11.894, 12.823, 12.101], [11.03, 8.785, 3.5], [7.111, 12.379, 3.624], [6.093, 6.045, 2.353], [5.497, 3.359, 7.334], [4.709, 2.956, 3.733], [6.658, 9.113, 8.659], [4.116, 0.554, 12.645], [4.475, 6.351, 8.842], [2.301, 3.56, 11.914], [2.475, 5.451, 2.612], [6.397, 0.508, 5.378], [6.135, 14.613, 9.156], [3.757, 10.661, 3.457], [4.297, 6.393, 5.391], [7.701, 6.102, 6.917]], "Sb": [[12.638, 0.21, 10.598], [2.98, 12.469, 5.167], [12.018, 4.01, 11.17], [6.457, 14.494, 12.419], [14.369, 12.274, 12.882], [4.303, 8.718, 7.931], [12.675, 10.121, 4.8], [8.033, 0.403, 7.402], [11.167, 6.923, 9.429], [4.398, 8.359, 0.924], [6.433, 4.734, 0.234], [11.804, 6.466, 3.567], [6.462, 12.195, 9.149], [8.648, 10.19, 1.715], [1.024, 12.526, 8.865], [11.661, 11.108, 10.319]], "Te": [[12.01, 2.594, 2.943], [13.173, 6.237, 1.069], [0.795, 14.406, 11.342], [8.359, 3.955, 4.533], [9.386, 5.578, 12.676], [3.93, 12.072, 10.568], [6.022, 3.711, 11.237], [14.135, 5.861, 12.205], [14.061, 0.517, 4.246], [11.442, 8.812, 12.043], [5.133, 6.862, 13.358], [13.514, 14.117, 0.567], [8.246, 2.55, 2.133], [2.635, 12.02, 13.886], [8.369, 11.643, 11.287], [0.13, 10.213, 2.999], [8.829, 12.352, 6.976], [1.904, 1.437, 3.681], [10.912, 0.887, 5.991], [10.293, 4.229, 1.241], [10.379, 8.924, 7.572], [0.934, 3.974, 6.237], [4.66, 14.407, 1.8], [9.854, 11.951, 14.546], [1.177, 5.973, 10.031], [13.274, 9.937, 0.709], [14.396, 10.224, 10.67], [1.342, 10.61, 6.373], [2.309, 0.052, 7.45], [13.114, 13.185, 7.872], [9.415, 2.691, 9.593], [9.689, 14.644, 10.029], [6.054, 10.689, 0.298], [6.997, 9.194, 12.086], [13.621, 2.683, 9.029], [11.237, 12.366, 3.82], [14.519, 7.658, 8.319], [2.112, 9.325, 14.241], [0.503, 2.748, 0.005], [11.258, 5.161, 6.867], [3.435, 9.352, 10.541], [7.176, 14.074, 0.511], [7.811, 2.289, 12.783], [8.549, 6.024, 10.064], [11.948, 1.896, 12.929], [1.714, 13.698, 1.221]]}}, "structure_relaxed_by_dft": {"cubic_cell_side_angstrom": 14.784, "positions_angstrom": {"Ge": [[6.214, 2.719, 5.463], [12.106, 11.928, 1.368], [1.119, 3.981, 3.62], [1.699, 5.013, 13.847], [14.188, 3.71, 1.819], [6.845, 11.545, 5.579], [5.505, 5.718, 7.12], [11.482, 2.735, 7.79], [4.308, 3.005, 12.863], [14.003, 5.793, 6.552], [9.163, 8.209, 13.311], [7.895, 8.528, 7.073], [5.232, 12.161, 2.447], [14.209, 0.629, 6.804], [4.497, 5.243, 3.612]], "S": [[7.141, 9.336, 5.133], [9.019, 8.018, 0.754], [14.087, 6.871, 4.594], [4.532, 3.524, 0.271], [4.961, 12.04, 6.699], [11.876, 12.918, 12.187], [11.157, 8.593, 3.494], [7.147, 12.565, 3.634], [6.199, 6.126, 2.501], [5.486, 3.524, 7.431], [4.769, 3.044, 3.771], [6.716, 9.309, 8.771], [4.179, 0.77, 12.723], [4.502, 6.534, 8.915], [2.448, 3.801, 11.96], [2.51, 5.515, 2.651], [6.106, 0.54, 5.627], [6.227, 14.763, 9.279], [3.827, 10.82, 3.42], [4.244, 6.49, 5.455], [7.711, 6.279, 6.983]], "Sb": [[12.723, 0.163, 10.631], [2.962, 12.719, 5.236], [12.187, 4.075, 11.141], [6.489, 14.743, 12.515], [14.299, 12.13, 12.737], [4.348, 8.904, 8.037], [12.888, 9.849, 4.779], [7.92, 0.452, 7.468], [11.295, 7.044, 9.458], [4.522, 8.595, 1.099], [6.658, 4.816, 0.394], [11.902, 6.25, 3.54], [6.507, 12.305, 9.283], [8.606, 10.223, 1.805], [0.982, 12.461, 8.806], [11.264, 11.238, 10.4]], "Te": [[12.224, 2.416, 2.912], [13.206, 5.98, 0.982], [0.772, 14.276, 11.357], [8.455, 3.771, 4.776], [9.544, 5.64, 12.786], [3.978, 12.236, 10.707], [6.144, 3.884, 11.305], [14.322, 5.962, 12.192], [14.413, 0.323, 4.069], [11.428, 9.003, 12.177], [5.284, 7.0, 13.614], [13.482, 14.0, 0.423], [8.267, 2.481, 2.299], [2.51, 12.07, 13.972], [8.325, 11.755, 11.532], [0.204, 10.038, 2.899], [8.809, 12.516, 6.994], [2.141, 1.53, 3.862], [11.251, 0.909, 6.081], [10.348, 4.044, 1.304], [10.406, 9.089, 7.631], [0.873, 3.83, 6.222], [4.677, 14.625, 1.715], [9.919, 11.915, 14.726], [1.283, 6.111, 10.029], [13.33, 9.738, 0.712], [14.089, 10.222, 10.535], [1.351, 10.721, 6.275], [2.175, 14.682, 7.443], [13.169, 13.138, 7.89], [9.566, 2.784, 9.62], [9.75, 0.034, 10.02], [6.134, 10.895, 0.284], [6.946, 9.103, 12.264], [13.79, 2.658, 9.135], [11.475, 12.185, 3.887], [14.706, 7.692, 8.214], [2.281, 9.322, 14.299], [0.791, 2.649, 14.74], [11.382, 5.282, 6.925], [3.515, 9.499, 10.682], [7.175, 14.33, 0.547], [7.899, 2.444, 12.847], [8.708, 6.173, 10.184], [12.043, 1.978, 12.907], [1.341, 13.578, 1.209]]}}, "run_times": ["melt and quench on a learned NEP in LAMMPS, and an anneal on PET-MAD-S 1.6, 6 runs (98 to 102 atoms): 1,481 to 1,563 s each on 4 vCPUs (AMD EPYC).", "r²SCAN+rVV10 relaxation in VASP, 6 runs (98 to 102 atoms): 431 to 2,203 s each on 16 vCPUs (Intel Xeon).", "r²SCAN response to a field in VASP, 4 runs (98 to 102 atoms): 1,371 to 12,313 s each on 16 vCPUs (AMD EPYC, Intel Xeon).", "r²SCAN+rVV10 force constants in VASP, 3 runs (98 to 102 atoms): 508 to 879 s each on 16 vCPUs (AMD EPYC, Intel Xeon).", "r²SCAN+rVV10 elastic constants in VASP, 6 runs (98 to 102 atoms): 858 to 1,607 s each on 16 vCPUs (AMD EPYC, Intel Xeon).", "HSE06 levels in VASP, 4 runs (98 to 102 atoms): 191 to 247 s each on 16 vCPUs (Intel Xeon).", "r²SCAN optical spectrum in VASP, 4 runs (98 to 102 atoms): 481 to 711 s each on 16 vCPUs (Intel Xeon)."]}